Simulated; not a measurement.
{"formula": "Hf3Ga2Sb", "space_group": "Pbcm", "property": "orbital make-up of the electronic states", "method": {"name": "r²SCAN, with Löwdin's projections of the states", "program": "our DFT code", "known_error": "In our tests on 61 crystals, our DFT code and VASP agreed within 0.05 eV on a centre and 1 point on a share nine times in ten, but another choice of orbitals often changes a share by 10 to 60% of itself, and typically moves a centre by 0.1 eV, or by 0.3 for an early metal's d and 0.7 for a metal's p."}, "notes": ["Our DFT code projects the states on free atoms' orbitals, made orthogonal by Löwdin's method, and our own script averages over energy, so counts and shares are approximate.", "A shell's centre is the mean energy of the middle 80% of its filled states, over all its element's atoms, and its marks are the means around their 10% and 90% points. Its count includes its share of the bonds, so a formally empty shell has one too.", "Energies are from the Fermi level, and states are counted down to −17 eV. A shell may have gaps between its marks, so its centre is a mean and needn't be a level. Weight in a distant band can pull a mark far out, and the centre too.", "Densities of states are of both spins, and are converged to about 5%, except beside narrow peaks and in dips. Those at the Fermi level are averaged over about 0.1 eV, so beside a steep edge they take in its tail.", "The rest of the states lies in shells that aren't named, such as most elements' outer s, or in no orbital, as between the atoms. Most metals' empty p shells aren't projected on, so their neighbours' counts and shares take in part of that weight.", "These states are calculated without spin–orbit coupling, which would split Hf 5d and Sb 5p."], "values": {"filled_shells": {"Hf 5d": {"electrons_per_atom": 3.2, "centre_eV": -2.51, "lower_mark_eV": -6.8, "upper_mark_eV": -0.6}, "Ga 4s": {"electrons_per_atom": 1.0, "centre_eV": -7.14, "lower_mark_eV": -10.1, "upper_mark_eV": -3.6}, "Ga 4p": {"electrons_per_atom": 2.3, "centre_eV": -3.45, "lower_mark_eV": null, "upper_mark_eV": -1.1}, "Sb 5s": {"electrons_per_atom": 1.4, "centre_eV": -10.8, "lower_mark_eV": -12.0, "upper_mark_eV": -7.3}, "Sb 5p": {"electrons_per_atom": 3.5, "centre_eV": -4.21, "lower_mark_eV": -6.4, "upper_mark_eV": -2.2}}, "states_at_the_fermi_level_per_eV_per_atom": 0.46, "mean_states_per_eV_per_atom_in_ranges_from_the_fermi_level": {"−1.5 to 0 eV": 0.49, "−0.3 to 0 eV": 0.31, "0 to 0.3 eV": 0.48, "0 to 1.5 eV": 0.49}, "shares_at_the_fermi_level_percent": {"Hf 5d": 76, "Ga 4p": 13, "Sb 5p": 3, "Ga 4s": 2, "the rest": 6}, "states_at_the_fermi_level_per_eV_per_atom_of_its_element": {"Hf 5d": 0.7, "Ga 4s": 0.029, "Ga 4p": 0.18, "Sb 5s": 0.011, "Sb 5p": 0.086}}, "structure": {"cell": {"a": 9.324, "b": 8.7, "c": 5.653}, "sites": [["Hf", "4c", 0.118, 0.25, 0], ["Hf", "4d", 0.1976, 0.619, 0.25], ["Hf", "4d", 0.3905, 0.0296, 0.25], ["Ga", "4c", 0.5723, 0.25, 0], ["Ga", "4d", 0.3557, 0.3566, 0.25], ["Sb", "4d", 0.0871, 0.9474, 0.25]], "relaxed_in": "r²SCAN", "starting_structure": "a calculated one from the Materials Cloud three-dimensional crystals database, as copied in the data set Massive Atomic Diversity"}, "ground_state": {"method": "r²SCAN", "program": "our DFT code", "energy_above_hull_meV_per_atom": 0, "magnetic_order": "none"}, "notes_on_the_results": {"notes": ["Part of Ga 4p lies far down, among the s bands, which pull its lower mark down to −8.1 eV, so that isn't given as a value.", "Within 1.5 eV of the Fermi level the density of states, per eV and atom and averaged over about 0.1 eV, is highest (0.77) at −1.25 eV. Within 1.5 eV of the Fermi level it is lowest (0.28) at −0.20 eV."]}, "run_times": {"this_property": ["Our DFT code, r²SCAN single point with density of states (24 atoms, 112 k-points, 672-point k-mesh for the density of states): 3.1 min on 16 vCPUs (AMD EPYC)."]}}